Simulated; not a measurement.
{"reaction": "Cr(guan)3 → Cr(guan)2 + guan", "what": "Loss of guan from tris(N,N'-diisopropyl-2-dimethylamidoguanidinato)chromium as a radical, in the gas", "ligands": {"guan": "N,N'-diisopropyl-2-dimethylamidoguanidinato"}, "about": "Each species is calculated as one uncharged molecule in vacuum, in its lowest form found, whatever its form in a real solid, liquid or vapour. Molecules are chosen to fill series, and some have never been made.", "series": ["Loss of guan from M(guan)3 as a radical, in the gas", "Loss of X from CrX3 as a radical, in the gas"], "method": {"program": "The DFT code, in Gaussian basis sets, with all electrons and scalar relativity (X2C).", "structures": "Shapes, conformers and spins were searched with the learned potential OrbMol-v2. The lowest few of each spin were then relaxed in PBE0-D3(BJ), which also gave the harmonic vibrations. That used x2c-TZVPPall on C and H, and the energies' basis on other atoms.", "energies": "Single points on those structures, each with a search for lower electronic states, in x2c-TZVPPall (quadruple zeta from K on) with added diffuse functions, and with no counterpoise correction. Open shells are unrestricted, and so is a singlet where that lowers it. Each species has the spin that is lowest in ωB97M-V, which is the main method. ωB97M(2) is a double hybrid. Its second-order term can fail badly for a partly filled d shell, above all in the first row.", "thermal_terms": "An ideal gas at 1 bar, of rigid rotors with PBE0-D3(BJ)'s unscaled harmonic vibrations. The entropy of modes under about 100 cm⁻¹ is damped by Grimme's formula. Only one conformer counts, so entropies and free energies of floppy molecules are rough. All the methods share these terms, and the spin–orbit shift.", "charges_and_bond_orders": "Intrinsic charges and spin populations come from the DFT code's own form of intrinsic atomic orbitals, and bond orders are Wiberg–Mayer indices in similar orbitals.", "spin_orbit_coupling": "Only degenerate radicals' first-order lowering is counted, from their PBE0 orbitals, or for a free atom from the DFT code's built-in PBE atom."}, "check_against_measurements": "This reaction counts as unchecked, as the check had too few cases like it. On 30 measured transition metals' bond enthalpies (nearly all to F, Cl or methyl, and none of them to Zr or Hf), ωB97M-V is off by a mean of 18 kJ/mol (4.8%), and passes the marks that were set beforehand.", "check_of_the_search": "Of 139 random reactions that were searched again, with 2.5 times the effort and other random starts, 0 of 263 species and 2 of 32 saddles came out over 4 kJ/mol lower. The largest fall in a barrier was 41 kJ/mol (13%). The reaction enthalpies moved by a mean of 0.1 kJ/mol (0.04%). That leaves out 1 whose repeat hadn't ended.", "products_less_reactants": {"enthalpy_at_298_K_kJ_per_mol": {"ωB97M-V": 264.0, "PBE0-D3(BJ)": 227.0, "r²SCAN-D4": 258.1, "ωB97M(2)": 272.5}, "agreement": "The 4 values agree on its sign. They span 45 kJ/mol, or 17% of ωB97M-V's.", "its_parts_kJ_per_mol": {"ωB97M-V electronic energy": 277.5, "spin–orbit shift": 0.0, "PBE0-D3(BJ) zero-point energy": -16.5, "heating to 298 K": 2.9}, "PBE0-D3(BJ)_entropy_at_298_K_J_per_mol_K": 256, "ωB97M-V_Gibbs_energy_at_1_bar_kJ_per_mol": {"298 K": 188, "500 K": 137, "700 K": 88}, "D3(BJ)_dispersion's_part_of_PBE0's_value_kJ_per_mol": 85.3}, "the_broken_bond_in_PBE0-D3(BJ)": {"ligand": "guan", "binds": "by 2 of its 2 possible donor atoms", "distances_Å": {"Cr–N": [2.075, 2.075]}, "sum_of_those_bonds'_orders": 0.81, "ligand's_intrinsic_charge_e": -0.46, "ligand's_Bader_charge_e": -0.59, "electronic_energy_to_part_the_unrelaxed_fragments_kJ_per_mol": 449, "their_relaxation_afterwards_kJ_per_mol": {"the rest": -149, "the ligand": -59}}, "ceilings_on_the_rate": {"method": "A rough ceiling, as no path was searched: the equilibrium constant, times the rate at which the two products would rejoin if every collision of hard spheres 5 Å across did so, and at most kT/h. A barrier to rejoining, a change of spin or the need to line up makes the real rate lower, perhaps by powers of ten. It's the forward rate alone, in the high-pressure limit, so a small molecule at a reactor's pressure can be far slower, and a surface far faster. The rates aren't checked against measurements, and an error of 10 kJ/mol changes one 8-fold at 300 °C. The methods share their entropies, whose error can be tenfold too, and isn't in the spread.", "200 °C": {"log10_of_the_rate_per_s": {"ωB97M-V": -6.3, "PBE0-D3(BJ)": -2.2, "r²SCAN-D4": -5.7, "ωB97M(2)": -7.3}, "spread_across_methods_in_powers_of_ten": 5.0, "in_ωB97M-V": {"set_by": "the products' parting", "ΔH_kJ_per_mol": 262, "log10_of_the_prefactor_of_exp(−ΔH/RT)_per_s": 22.6}}, "300 °C": {"log10_of_the_rate_per_s": {"ωB97M-V": -1.3, "PBE0-D3(BJ)": 2.0, "r²SCAN-D4": -0.8, "ωB97M(2)": -2.1}, "spread_across_methods_in_powers_of_ten": 4.1, "in_ωB97M-V": {"set_by": "the products' parting", "ΔH_kJ_per_mol": 261, "log10_of_the_prefactor_of_exp(−ΔH/RT)_per_s": 22.5}}, "400 °C": {"log10_of_the_rate_per_s": {"ωB97M-V": 2.2, "PBE0-D3(BJ)": 5.0, "r²SCAN-D4": 2.6, "ωB97M(2)": 1.5}, "spread_across_methods_in_powers_of_ten": 3.5, "in_ωB97M-V": {"set_by": "the products' parting", "ΔH_kJ_per_mol": 260, "log10_of_the_prefactor_of_exp(−ΔH/RT)_per_s": 22.4}}}, "species": [{"species": "Cr(guan)3", "name": "tris(N,N'-diisopropyl-2-dimethylamidoguanidinato)chromium", "formula": "C27H60CrN9", "spin": "quartet", "⟨S²⟩_in_ωB97M-V": 3.774, "spins_tried": ["doublet", "quartet"], "starts_relaxed": {"by the learned potential": 110, "by DFT, until clearly higher": 2}, "in_PBE0-D3(BJ)": {"bonds_to_the_centre": [{"ligand": "guan", "count": 1, "binds": "by 2 of its 2 possible donor atoms", "distances_Å": {"Cr–N": [2.075, 2.075]}, "sum_of_those_bonds'_orders": 0.81, "ligand's_intrinsic_charge_e": -0.46}, {"ligand": "guan", "count": 1, "binds": "by 2 of its 2 possible donor atoms", "distances_Å": {"Cr–N": [2.039, 2.086]}, "sum_of_those_bonds'_orders": 0.83, "ligand's_intrinsic_charge_e": -0.44}, {"ligand": "guan", "count": 1, "binds": "by 2 of its 2 possible donor atoms", "distances_Å": {"Cr–N": [2.054, 2.067]}, "sum_of_those_bonds'_orders": 0.83, "ligand's_intrinsic_charge_e": -0.44}], "angles_degrees": {"N–Cr–N": [64, 94, 95, 98, 99, 100, 104, 106, 107, 156, 157, 165]}, "centre's_charge_e": {"intrinsic": 1.35, "Bader": 1.76}, "centre's_intrinsic_spin_population": 3.02, "dipole_moment_D": 0.37, "highest_filled_level_eV": -5.11, "orbital_gap_eV": 4.87, "zero_point_energy_kJ_per_mol": 2292.3, "entropy_at_298_K_J_per_mol_K": 1078, "strongest_harmonic_infrared_bands_[cm⁻¹,km/mol]": [[1233, 348], [1553, 497], [1564, 566], [1576, 734], [1595, 350]], "atoms_Å": "Cr 0.000 0.000 0.000; C -0.545 -1.306 -3.367; C -0.639 -2.324 -2.250; C -2.092 -2.729 -2.020; N -0.016 -1.786 -1.057; C 0.071 -2.490 0.069; N 0.109 -3.875 0.117; C -0.733 -4.620 1.012; C 0.802 -4.652 -0.869; N 0.142 -1.724 1.145; C 0.616 -2.208 2.425; C -0.463 -2.133 3.501; C 1.829 -1.427 2.912; H -1.124 -0.420 -3.113; H -0.932 -1.719 -4.301; H 0.489 -0.996 -3.526; H -0.099 -3.215 -2.589; H -2.664 -1.865 -1.679; H -2.171 -3.508 -1.261; H -2.540 -3.109 -2.942; H -0.154 -5.271 1.678; H -1.427 -5.255 0.444; H -1.323 -3.941 1.619; H 1.376 -5.442 -0.371; H 0.124 -5.136 -1.587; H 1.503 -4.025 -1.415; H 0.920 -3.255 2.310; H -0.088 -2.536 4.445; H -0.748 -1.093 3.669; H -1.362 -2.685 3.228; H 2.178 -1.829 3.866; H 1.552 -0.384 3.052; H 2.651 -1.465 2.201; C -3.928 1.239 1.140; C -3.329 0.039 0.413; C -3.176 -1.119 1.378; N -2.052 0.309 -0.211; C -1.845 1.247 -1.132; N -2.843 1.941 -1.806; C -4.024 1.283 -2.287; C -2.917 3.373 -1.717; N -0.554 1.437 -1.337; C 0.143 2.060 -2.439; C -0.630 2.311 -3.730; C 0.851 3.335 -1.994; H -4.046 2.099 0.480; H -3.290 1.538 1.973; H -4.912 0.985 1.542; H -4.055 -0.278 -0.347; H -4.140 -1.376 1.822; H -2.483 -0.855 2.175; H -2.777 -1.997 0.870; H -3.826 0.223 -2.435; H -4.298 1.709 -3.258; H -4.891 1.391 -1.620; H -3.118 3.819 -2.697; H -1.978 3.769 -1.339; H -3.719 3.694 -1.037; H 0.936 1.350 -2.694; H -1.193 1.436 -4.051; H -1.319 3.151 -3.651; H 0.088 2.554 -4.516; H 1.537 3.684 -2.770; H 0.138 4.139 -1.795; H 1.419 3.151 -1.083; C 3.489 0.423 -2.031; C 3.249 -0.063 -0.604; C 3.286 -1.585 -0.608; N 2.003 0.445 -0.079; C 1.905 1.290 0.938; N 2.970 2.005 1.466; C 3.185 2.118 2.881; C 3.925 2.690 0.642; N 0.666 1.359 1.408; C 0.174 2.449 2.217; C -0.755 3.363 1.430; C -0.530 1.906 3.453; H 2.726 0.005 -2.692; H 3.438 1.509 -2.112; H 4.466 0.095 -2.395; H 4.071 0.289 0.030; H 2.477 -1.963 -1.233; H 3.160 -2.000 0.391; H 4.239 -1.938 -1.009; H 4.175 1.725 3.147; H 3.137 3.159 3.226; H 2.442 1.540 3.424; H 3.635 2.626 -0.402; H 4.938 2.282 0.747; H 3.964 3.752 0.915; H 1.016 3.066 2.547; H -1.126 4.171 2.066; H -0.233 3.799 0.580; H -1.608 2.801 1.052; H -0.941 2.714 4.062; H -1.350 1.250 3.154; H 0.151 1.320 4.072"}}, {"species": "Cr(guan)2", "name": "bis(N,N'-diisopropyl-2-dimethylamidoguanidinato)chromium", "formula": "C18H40CrN6", "spin": "quintet", "⟨S²⟩_in_ωB97M-V": 6.013, "spins_tried": ["singlet", "triplet", "quintet"], "starts_relaxed": {"by the learned potential": 90, "by DFT, until clearly higher": 6}, "in_PBE0-D3(BJ)": {"bonds_to_the_centre": [{"ligand": "guan", "count": 2, "binds": "by 2 of its 2 possible donor atoms", "distances_Å": {"Cr–N": [2.068, 2.069]}, "sum_of_those_bonds'_orders": 0.76, "ligand's_intrinsic_charge_e": -0.52}], "angles_degrees": {"N–Cr–N": [65, 115, 176]}, "centre's_charge_e": {"intrinsic": 1.05, "Bader": 1.34}, "centre's_intrinsic_spin_population": 4.02, "dipole_moment_D": 0.0, "highest_filled_level_eV": -4.83, "orbital_gap_eV": 4.57, "zero_point_energy_kJ_per_mol": 1523.5, "entropy_at_298_K_J_per_mol_K": 821, "strongest_harmonic_infrared_bands_[cm⁻¹,km/mol]": [[1080, 236], [1554, 1178], [1574, 720], [3003, 374], [3035, 221]], "atoms_Å": "Cr 0.000 0.000 0.000; C 1.358 -3.039 -1.019; C 0.742 -2.291 -2.197; C -0.489 -3.020 -2.716; N 0.418 -0.938 -1.796; C 1.120 0.114 -2.210; N 1.741 0.177 -3.438; C 1.163 -0.413 -4.613; C 3.004 0.837 -3.618; N 1.158 1.098 -1.316; C 1.233 2.492 -1.703; C -0.110 3.167 -1.446; C 2.349 3.211 -0.960; H 1.595 -4.073 -1.284; H 2.276 -2.548 -0.693; H 0.665 -3.050 -0.174; H 1.491 -2.269 -2.996; H -0.246 -4.045 -3.004; H -0.916 -2.511 -3.582; H -1.260 -3.058 -1.945; H 1.086 0.338 -5.408; H 0.163 -0.773 -4.387; H 1.758 -1.249 -5.000; H 3.720 0.151 -4.087; H 3.401 1.135 -2.651; H 2.927 1.726 -4.255; H 1.433 2.566 -2.778; H -0.897 2.688 -2.033; H -0.381 3.080 -0.391; H -0.081 4.227 -1.709; H 2.184 3.153 0.117; H 2.394 4.265 -1.241; H 3.320 2.759 -1.168; C -2.290 -3.244 0.988; C -2.531 -1.745 1.084; C -3.253 -1.233 -0.157; N -1.287 -1.024 1.255; C -1.118 -0.114 2.210; N -1.740 -0.177 3.439; C -1.978 -1.426 4.107; C -2.187 1.003 4.125; N -0.288 0.863 1.858; C 0.558 1.545 2.816; C 0.429 3.055 2.687; C 2.005 1.107 2.621; H -1.635 -3.469 0.145; H -1.807 -3.628 1.889; H -3.227 -3.786 0.844; H -3.187 -1.557 1.942; H -2.620 -1.354 -1.039; H -4.188 -1.773 -0.326; H -3.483 -0.170 -0.054; H -1.494 -2.231 3.560; H -3.046 -1.657 4.199; H -1.555 -1.394 5.118; H -3.250 0.907 4.378; H -1.637 1.181 5.057; H -2.068 1.869 3.479; H 0.266 1.260 3.833; H 0.709 3.375 1.682; H -0.598 3.382 2.860; H 1.078 3.568 3.400; H 2.334 1.327 1.603; H 2.674 1.620 3.318; H 2.104 0.031 2.780"}}, {"species": "guan", "name": "the neutral radical of the N,N'-diisopropyl-2-dimethylamidoguanidinato ligand", "formula": "C9H20N3", "smiles": "CC(C)[N]C(=NC(C)C)N(C)C", "spin": "doublet", "⟨S²⟩_in_ωB97M-V": 0.786}], "run_times": ["search over shapes, conformers and spins, with the learned potential OrbMol-v2, 3 runs (32 to 97 atoms): 256 to 3,196 s each on 4 vCPUs (AMD EPYC, Intel Xeon).", "PBE0-D3(BJ) relaxations and vibrations, in the DFT code (97 atoms): 351 s on one H200.", "single points in four functionals, with PBE0's charges and bond orders, in the DFT code (97 atoms): 123 s on one H200.", "PBE0-D3(BJ) relaxations and vibrations, in the DFT code (65 atoms): 7,728 s on 32 vCPUs (Intel Xeon).", "single points in four functionals, with PBE0's charges and bond orders, in the DFT code (65 atoms): 914 s on 32 vCPUs (AMD EPYC).", "PBE0-D3(BJ) relaxations and vibrations, in the DFT code (32 atoms): 231 s on 16 vCPUs (AMD EPYC).", "single points in four functionals, with PBE0's charges and bond orders, in the DFT code (32 atoms): 90 s on 16 vCPUs (AMD EPYC).", "PBE0-D3(BJ) single points of the two unrelaxed fragments, in the DFT code (65 atoms): 70 s on 32 vCPUs (AMD EPYC)."]}